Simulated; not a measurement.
{"series": "Guests in place of Al at the coincidence interface of Al3Sc(111) with hcp Co(0001)", "what_changes": "the guest", "about": "These values are gathered from the members' own records, and the series may have further members that aren't given here. A pair of members is compared in the methods that have both. The methods disagree on it if two put it in opposite orders, each by more than any stated margin, and it's otherwise too close to tell if one is within that margin. Signs are counted likewise. A percentage is null where the mean size is within the margin. Agreement between methods doesn't show that they're right.", "quantities": [{"quantity": "segregation energy, in eV: the guest's lowest form at the interface less its lowest in the bulk, so negative where it's bound", "methods_and_checks": ["A guest is kept to its named sort of site, in the bulk too, though it may prefer another. In our tests on 6 cases at interfaces, twice the area moved the lowest segregation energy by 0.04 eV on average (8% of the mean size, and at most 0.11 eV), and the change in the work of separation by 0.07 eV on average (8% of the mean size, and at most 0.18 eV). Harder searches on other potentials found a form over 0.05 eV lower, in the bulk or at the interface, in none of 20 random cases, and on the faces in 4 of 20. None of those tests had a compound wire or SiO2. Too few measurements could be compared to pass or fail our segregation energies at interfaces. Against the only one, a loosely measured enthalpy at Al's interface with Al₂O₃, r²SCAN bound the guest too weakly, by 57% of the measured size."], "members": [{"member": "Si in place of Al"}, {"member": "S in place of Al"}, {"member": "Cl in place of Al"}, {"member": "Sc in place of Al"}]}, {"quantity": "change in the ideal work of separation, in eV for each guest, when the interface is parted into two free faces, with the guest on the face of the wire", "methods_and_checks": ["A guest is kept to its named sort of site, in the bulk too, though it may prefer another. In our tests on 6 cases at interfaces, twice the area moved the lowest segregation energy by 0.04 eV on average (8% of the mean size, and at most 0.11 eV), and the change in the work of separation by 0.07 eV on average (8% of the mean size, and at most 0.18 eV). Harder searches on other potentials found a form over 0.05 eV lower, in the bulk or at the interface, in none of 20 random cases, and on the faces in 4 of 20. None of those tests had a compound wire or SiO2. This sort missed its lab check, of the sign of a guest's effect on adhesion. With the guest in the lowest form that counted on either face, r²SCAN (in some cases r²SCAN+rVV10) had the right sign in 12 of 13 cases where it lowers a measured adhesion, and in 6 of 11 where it raises one (3 of 11 before we found values on oxides' faces unsound, and stopped counting them). With the guest kept on the wire's face those were 9 of 13 and 9 of 11. Most of the measurements are loose, and a bare face can be far more reactive than a real one."], "members": [{"member": "Si in place of Al"}, {"member": "S in place of Al"}, {"member": "Cl in place of Al"}, {"member": "Sc in place of Al"}]}, {"quantity": "change in the ideal work of separation, in eV for each guest, when the interface is parted into two free faces, with the guest on the face of the other material", "methods_and_checks": ["A guest is kept to its named sort of site, in the bulk too, though it may prefer another. In our tests on 6 cases at interfaces, twice the area moved the lowest segregation energy by 0.04 eV on average (8% of the mean size, and at most 0.11 eV), and the change in the work of separation by 0.07 eV on average (8% of the mean size, and at most 0.18 eV). Harder searches on other potentials found a form over 0.05 eV lower, in the bulk or at the interface, in none of 20 random cases, and on the faces in 4 of 20. None of those tests had a compound wire or SiO2. This sort missed its lab check, of the sign of a guest's effect on adhesion. With the guest in the lowest form that counted on either face, r²SCAN (in some cases r²SCAN+rVV10) had the right sign in 12 of 13 cases where it lowers a measured adhesion, and in 6 of 11 where it raises one (3 of 11 before we found values on oxides' faces unsound, and stopped counting them). With the guest kept on the wire's face those were 9 of 13 and 9 of 11. Most of the measurements are loose, and a bare face can be far more reactive than a real one."], "members": [{"member": "Si in place of Al"}, {"member": "S in place of Al"}, {"member": "Cl in place of Al"}, {"member": "Sc in place of Al"}]}]}